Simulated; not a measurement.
{"formula": "Sr2Cu2Cl7", "space_group": "C2/m", "property": "refractive index and optical absorption", "method": {"name": "r²SCAN+rVV10 by independent particles, moved to HSE06's gap, without excitons, local fields, phonons or spin–orbit coupling", "program": "dft", "known_error": "We have no test on magnets, and in our tests on 54 other crystals with direct gaps over 1.2 eV, it missed the refractive index measured below the gap by 3% on average."}, "notes": ["The onsets share the error of HSE06's gap. In our tests on 44 magnetic insulators of 3d metals, HSE06 missed the measured gap, mostly an edge of absorption, by 0.7 eV on average, and was usually too wide.", "Coordinates of k are in the reciprocal axes of the conventional cell.", "The remaining notes are on the crystal's structure and ground state.", "r²SCAN binds monovalent Cu in halides too weakly against divalent Cu and the metal, by 0.3 to 0.5 eV for each Cu atom in our tests against measurement. So it makes the real CuCl, CuBr and CuI unstable, and halides with less Cu too stable.", "Without a U, the gap in r²SCAN+rVV10 of a compound with moments on an open d shell can be several times too narrow.", "r²SCAN+rVV10 can choose the wrong magnetic order, or give one to a crystal that really has none."], "caution": "Some of these results are doubtful; see the notes after them.", "structure": {"cell": {"a": 8.964, "b": 11.209, "c": 6.339, "beta": 98.04}, "sites": [["Sr", "4g", 0, 0.2951, 0], ["Cu", "4i", 0.2382, 0, 0.4266], ["Cl", "2c", 0, 0, 0.5], ["Cl", "4i", 0.3935, 0, 0.7447], ["Cl", "8j", 0.2513, 0.1746, 0.2447]], "relaxed_in": "r²SCAN+rVV10", "starting_structure": "a calculated one from the Alexandria database"}, "values": {"refractive_index_at_long_wavelengths": 2.05, "electronic_permittivity": 4.21, "refractive_index_at_589_nm": 1.2, "refractive_index_at_589_nm_by_polarisation": {"at 11° from a": 0.0, "along b": 1.7, "at 19° from c": 1.75}, "birefringence_at_long_wavelengths": 0.791, "birefringence_at_589_nm": 1.748, "abbe_number": null, "onset_of_direct_absorption_at_1_per_μm_eV": 1.13, "onset_above_band_gap_eV": 0.0, "onset_of_direct_absorption_at_10_per_μm_eV": 1.44, "direct_absorption_at_589_nm_per_μm": 0.078, "efficiency_of_an_ideal_solar_cell_0.5_μm_thick_by_direct_absorption_percent": 24.3}, "ground_state": {"method": "r²SCAN+rVV10", "program": "dft", "energy_above_hull_meV_per_atom": 105, "magnetic_order": "ferromagnetic", "kind_of_order_is_decided_in_this_method": false}, "notes_on_the_results": {"notes": ["Every transition is moved up by 0.67 eV, which makes the least direct gap 1.13 eV, as in HSE06. That is also its band gap.", "The transition across r²SCAN+rVV10's least direct gap, at a point near k = (0.01, 0.82, −0.18), is weak: its Kane energy 2|p|²/m is 0.01 eV, as a mean over polarisations. No transition at that point up to 3.0 eV higher has a mean Kane energy of 1 eV.", "Some polarisation reaches 1 per μm at 1.13 eV, and at 1.22 eV all of them do, a spread of 0.09 eV. The first polarisation lies at 35° from c and the last at 43° from a, 90° apart.", "Up to 8 eV, the mean ε₂, smoothed by 0.1 eV, has peaks of 7.3 at 1.6 eV and 0.33 at 4.4 eV.", "Light of 589 nm lies above the direct gap, so the index there is the real part of a complex one, which we haven't tested and which can change fast with the wavelength. The mean index rises by 1.4123 from 656 to 486 nm, for an Abbe number of 0.2, which doesn't count, since the crystal absorbs at or near those wavelengths.", "Sunlight (AM1.5G) offers 43.4 mA/cm² above the band gap of 1.13 eV, of which a film 500 nm thick on a mirror, with no reflection at its front, absorbs 31.8. With only the radiative loss of a perfect absorber with that gap, a film's efficiency would be 24.3%. That is as uncertain as the absorption near the edge.", "The shift exceeds the gap that it corrects, so the strength of the absorption near the edge is uncertain. Where that absorption is strong, the index is uncertain too, even at long wavelengths. In a magnet one shift for all transitions is crude, and those within an ion's own shell, which colour many such crystals, are missing.", "The remaining notes are on the crystal's structure and ground state.", "The magnetic order is undecided, since the lowest states are too close to rank with confidence.", "The gap depends on the order: in r²SCAN+rVV10 and on the same k-points, another state, with opposed spins and no net moment, has a gap that is 0.15 eV wider."]}, "run_times": {"this_property": ["HSE06 single point with band energies (11 atoms, 24 k-points, bands at 7 k-points, spin-polarised): 54 s on 16 vCPUs (Intel Xeon).", "r²SCAN+rVV10 single point with independent-particle optics (11 atoms, 160 k-points, 80-point k-mesh for the optics, 121 bands, k·p interpolation between the k-points, spin-polarised): 37 s on 16 vCPUs (Intel Xeon).", "r²SCAN+rVV10 single point with independent-particle optics (11 atoms, 160 k-points, 1 k-point for the optics, 25 empty bands, spin-polarised): 49 s on 16 vCPUs (Intel Xeon).", "Together these used 37 vCPU-minutes."]}}